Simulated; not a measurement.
{"formula": "La4GaTeSe2", "space_group": "P2/m", "property": "plasma frequency and Fermi velocity", "method": {"name": "r²SCAN+rVV10", "program": "The DFT code and BoltzTraP2 26.3.1", "known_error": "In our tests on 28 metals, its plasma frequencies missed the measured ones by 13% in the median and were mostly too high, most of all in the magnets Fe and FeSn, at 1.7 and 2.6 times the measured."}, "notes": ["BoltzTraP2 interpolated the bands from 1743 irreducible k-points. The sums over the Fermi surface are at 300 K, without spin–orbit coupling. The plasma frequency is Drude's, unscreened. All electrons are taken to have one mean free path λ, which isn't calculated. Correlations that make electrons heavier are left out."], "structure": {"cell": {"a": 7.641, "b": 4.343, "c": 7.744, "beta": 108.77}, "sites": [["La", "2m", 0.2577, 0, 0.7658], ["La", "2n", 0.2526, 0.5, 0.243], ["Ga", "1a", 0, 0, 0], ["Te", "1f", 0, 0.5, 0.5], ["Se", "1e", 0.5, 0.5, 0], ["Se", "1g", 0.5, 0, 0.5]], "relaxed_in": "r²SCAN+rVV10", "starting_structure": "a calculated one from the Alexandria database"}, "values": {"plasma_frequency_eV": 2.82, "rms_fermi_velocity_1e5_m_per_s": 4.07, "resistivity_times_mean_free_path_1e-16_ohm_m2": 27.5, "lowest_plasma_frequency_eV": 2.54, "highest_plasma_frequency_eV": 3.12, "resistivity_times_mean_free_path_along_best_axis_1e-16_ohm_m2": 25.0, "resistivity_times_mean_free_path_along_worst_axis_1e-16_ohm_m2": 33.3}, "ground_state": {"method": "r²SCAN+rVV10", "program": "dft", "energy_above_hull_meV_per_atom": 50, "magnetic_order": "none"}, "notes_on_the_results": {"notes": ["The plasma frequency is 3.12 eV at 6° from [10−1], 2.79 along b and 2.54 at 5° from [101], with a root mean square of 2.82. On their own k-mesh, these sums have 0.56 states per eV and atom at the Fermi level.", "The resistivity times λ is 25.0 × 10⁻¹⁶ Ω m² at 4° from [10−1], 25.5 along b and 33.3 at 4° from [101], with a harmonic mean of 27.5."]}, "run_times": {"this_property": ["r²SCAN+rVV10 single point with band energies, 7 runs (8 atoms, 200 k-points): from 14 s (bands at 241 k-points) to 43 s (bands at 1,743 k-points) on 16 vCPUs (AMD EPYC), summing to 2.6 min.", "BoltzTraP2, band interpolation and Boltzmann transport, 4 runs (8 atoms, 5 bands): from 3 s (100 irreducible k-points) to 14 s (1,743 irreducible k-points) on 4 vCPUs (AMD EPYC), summing to 25 s.", "Together these used 44 vCPU-minutes."]}}